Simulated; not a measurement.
{"formula": "KTlOsF6", "space_group": "C2", "property": "relaxed structure and formation energy", "method": {"name": "r²SCAN", "program": "our DFT code", "known_error": "On oxides and halides in our tests, it missed measured formation enthalpies by 0.07 eV per atom and volumes by 1% on average. Its competing phases and elements may have used any of our builds. Put on one zero, their energies agreed within 0.13 meV per atom in nine of ten, but about one magnetic run in fifty ended in another state."}, "notes": ["A learned potential took the relaxation's first steps, and DFT finished it. No distortion of lower symmetry was looked for, except any that an order of spins or orbitals brings, so the crystal may be unstable against one.", "The values with spin–orbit coupling rest on a further run, with no atom moved and the spins started along c. All the others leave it out. In our tests on six compounds, our DFT code and VASP differed by 0.01 eV per atom on average in the coupling's effect on the formation energy.", "The hull is built from a list of measured and predicted phases of these elements, in the same method. Most of those were relaxed by a learned potential and then loosely by DFT, which in a few left the potential's cell as it was.", "In our tests the cohesive energies of 22 transition metals missed by 0.4 eV per atom on average, and a compound carries its elements' errors in proportion.", "Without spin–orbit coupling, which lowers free atoms of Tl, Pb, Bi and Po, the cohesive energy is too high.", "A label such as F1 counts that element's sites, in the structure's order.", "The formation energy is relative to bcc K, hcp Tl, hcp Os and F₂ molecules.", "Our list of phases has no other structure of this formula, so none was compared.", "The magnetic orders were compared without spin–orbit coupling, which is strong on Os, and can change which is lowest.", "r²SCAN can choose the wrong magnetic order, or give one to a crystal that really has none."], "caution": "Some of these results are doubtful; see the notes after them.", "structure": {"cell": {"a": 6.391, "b": 10.738, "c": 5.186, "beta": 91.96}, "sites": [["K", "2a", 0, 0, 0], ["Tl", "2b", 0, 0.3402, 0.5], ["Os", "2a", 0, 0.6626, 0], ["F", "4c", 0.138, 0.5297, 0.2088], ["F", "4c", 0.1378, 0.795, 0.2083], ["F", "4c", 0.2353, 0.6614, 0.7818]], "relaxed_in": "r²SCAN", "before_relaxation": {"source": "a calculated one from the Alexandria database", "space_group": "P312", "cell": {"a": 6.362, "c": 5.28}, "sites": [["K", "1a", 0, 0, 0], ["Tl", "1d", "1/3", "2/3", 0.5], ["Os", "1e", "2/3", "1/3", 0], ["F", "6l", 0.4091, 0.0763, 0.7888]]}}, "values": {"formation_energy_eV_per_atom": -2.201, "energy_above_hull_meV_per_atom": 63, "cohesive_energy_eV_per_atom": 4.02, "band_gap_eV": 0.7, "gap_is_direct": false, "least_direct_gap_eV": 0.76, "density_g_per_cm3": 5.11, "volume_Å3_per_atom": 19.76, "magnetic_order": "ferromagnetic", "kind_of_order_is_decided_in_this_method": false, "net_moment_μB_per_formula_unit": 2.0, "formation_energy_with_spin_orbit_eV_per_atom": -2.19, "band_gap_with_spin_orbit_eV": 0.66, "dimensions_of_bonding": 3, "is_polar": true, "nearest_neighbours_Å": {"Os–F": 1.91, "K–F": 2.59, "Tl–F": 2.7}, "neighbours": {"K": "6 F (2 at 2.59, 2 at 2.61 and 2 at 2.65 Å)", "Tl": "6 F (2 at 2.70, 2 at 2.76 and 2 at 2.98 Å) [TlF₆ octahedron, uneven bonds, angles 71 to 100°]", "Os": "6 F (2 at 1.91, 2 at 1.97 and 2 at 1.98 Å) [OsF₆ octahedron]", "F1": "1 Os at 1.98 Å, 1 K at 2.61 Å and 1 Tl at 2.70 Å", "F2": "1 Os at 1.97 Å, 1 K at 2.59 Å and 1 Tl at 2.76 Å", "F3": "1 Os at 1.91 Å, 1 K at 2.65 Å and 1 Tl at 2.98 Å"}, "shortest_distances_of_other_pairs_Å": {"K–Os": 3.62}, "lowest_mixture_of_other_formulas": [{"formula": "KOsF6", "space_group": "R-3", "share_of_atoms": 0.593, "formation_energy_eV_per_atom": -2.407, "structure_is_from": "the Materials Project"}, {"formula": "TlF", "space_group": "Pbcm", "share_of_atoms": 0.222, "formation_energy_eV_per_atom": -1.882, "structure_is_from": "the Materials Project"}, {"formula": "K2OsF6", "space_group": "P-3m1", "share_of_atoms": 0.167, "formation_energy_eV_per_atom": -2.518, "structure_is_by_analogy": true}, {"formula": "Os", "share_of_atoms": 0.018}], "energy_above_that_mixture_meV_per_atom": 63}, "notes_on_the_results": {"notes": ["The lowest orders that were compared lie within 1 meV per magnetic atom of each other, so in this method the crystal would order only below about 10 K, if at all, unless other pairs of spins couple more strongly.", "The crystal's relaxation began in space group P312 with 9 atoms in the primitive cell, and didn't keep that symmetry.", "Through its 6 F, Tl shares corners with 6 Os. Through its 6 F, Os shares corners with 6 Tl. That count leaves out K.", "The magnetic order is undecided, since the lowest states are too close to rank with confidence.", "The starting structure's symmetry leaves electrons in a partly filled degenerate level, so strains that split it were tried too, and led to this state.", "The band gap is indirect, from the zone-boundary point k = (0, 1, 0) to a point near k = (0.46, 0.05, −0.43). Both edges of the gap belong to the minority spin. The least direct gap within one spin lies at a point near k = (0.44, 0, −0.48). Here k is in the reciprocal axes of the conventional cell.", "Without a U, the gap in r²SCAN of a compound with moments on an open d shell can be several times too narrow."]}, "run_times": {"relaxation_and_ground_state": ["The learned potential PET-MAD, first guess at the structure, which DFT may not use (9 atoms): 13 s on 4 vCPUs (Intel Xeon).", "Our DFT code, r²SCAN single point, 6 runs (spin-polarised): from 26 s (9 atoms, 80 k-points) to 44 s (18 atoms, 81 k-points, light settings) on 4 vCPUs (Intel Xeon), summing to 3.8 min.", "Our DFT code, r²SCAN relaxation, 2 runs (9 atoms, spin-polarised): 59 s (640 k-points, 2 steps) and 2.5 min (288 k-points, 11 steps) on 16 vCPUs (Intel Xeon).", "Our DFT code, r²SCAN single point, 7 runs (9 atoms, light settings): from 16 s (162 k-points) to 38 s (150 k-points, spin-polarised) on 4 vCPUs (Intel Xeon), summing to 3.7 min.", "Our DFT code, r²SCAN single point, 9 runs (spin-polarised): from 15 s (18 atoms, 96 k-points, light settings) to 81 s (36 atoms, 48 k-points, light settings) on 16 vCPUs (Intel Xeon), summing to 4.2 min.", "Our DFT code, r²SCAN relaxation, 3 runs (spin-polarised): from 22 s (18 atoms, 108 k-points, 2 steps) to 83 s (9 atoms, 120 k-points, 13 steps) on 16 vCPUs (Intel Xeon), summing to 2.5 min.", "Our DFT code, r²SCAN single point with band energies, 2 runs (9 atoms, 252 k-points, spin-polarised): 31 s (bands at 218 k-points) and 34 s (bands at 30 k-points) on 16 vCPUs (Intel Xeon).", "Our DFT code, r²SCAN single point with band energies (9 atoms, 72 k-points, bands at 18 k-points, spin-polarised): 36 s on 4 vCPUs (Intel Xeon).", "Our DFT code, r²SCAN+SOC single point with band energies (9 atoms, 72 k-points, bands at 18 k-points): 24 s on 16 vCPUs (Intel Xeon).", "Together these used 3.7 vCPU-hours."]}}